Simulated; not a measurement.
{"formula": "Sr3Al", "space_group": "Cmcm", "property": "relaxed structure and formation energy", "method": {"name": "r²SCAN", "program": "dft", "known_error": "On alloys and other crystals with few anions or none in our tests, it missed measured formation enthalpies by 0.05 eV per atom and volumes by 1.5% on average. Its competing phases and elements may have used any of our builds. Put on one zero, their energies agreed within 0.13 meV per atom in nine of ten, but about one magnetic run in fifty ended in another state."}, "notes": ["A learned potential took the relaxation's first steps, and DFT finished it. No distortion of lower symmetry was looked for, except any that an order of spins or orbitals brings, so the crystal may be unstable against one.", "The hull is built from a list of measured and predicted phases of these elements, in the same method. Most of those were relaxed by a learned potential and then loosely by DFT, which in a few left the potential's cell as it was.", "The states at the Fermi level are averaged over about 0.1 eV.", "A label such as Sr1 counts that element's sites, in the structure's order.", "The formation energy is relative to fcc Sr (ferromagnetic in r²SCAN, unlike the real metal; the moments lower that metal by about 8 meV per Sr atom) and fcc Al.", "Our list of phases has no other structure of this formula, so none was compared."], "caution": "Some of these results are doubtful; see the notes after them.", "values": {"formation_energy_eV_per_atom": -0.084, "energy_above_hull_meV_per_atom": 47, "cohesive_energy_eV_per_atom": 2.33, "band_gap_eV": 0.0, "states_at_fermi_level_per_eV_per_atom": 0.55, "unenhanced_sommerfeld_coefficient_mJ_per_K2_per_mol_of_atoms": 1.31, "density_g_per_cm3": 2.74, "volume_Å3_per_atom": 43.92, "magnetic_order": "ferromagnetic", "kind_of_order_is_decided_in_this_method": false, "net_moment_μB_per_formula_unit": 0.23, "dimensions_of_bonding": 3, "is_polar": false, "nearest_neighbours_Å": {"Sr–Al": 3.38}, "neighbours": {"Sr1": "2 Al at 3.38 Å (81° apart) and 10 Sr (4 at 4.20, 4 at 4.33 and 2 at 4.40 Å)", "Sr2": "3 Al (2 at 3.43 and 1 at 3.66 Å) and 10 Sr at 4.03 to 4.51 Å", "Al": "8 Sr (2 at 3.38, 4 at 3.43 and 2 at 3.66 Å)"}, "lowest_mixture_of_other_formulas": [{"formula": "Sr8Al7", "space_group": "P2_13", "share_of_atoms": 0.536, "formation_energy_eV_per_atom": -0.244, "structure_is_from": "the Materials Project"}, {"formula": "Sr", "share_of_atoms": 0.464}], "energy_above_that_mixture_meV_per_atom": 47}, "structure": {"cell": {"a": 4.403, "b": 14.782, "c": 10.799}, "sites": [["Sr", "4c", 0, 0.067, 0.25], ["Sr", "8f", 0, 0.3546, 0.0633], ["Al", "4c", 0, 0.7402, 0.25]], "relaxed_in": "r²SCAN", "before_relaxation": {"source": "a calculated one from the Alexandria database", "space_group": "Cmcm", "cell": {"a": 4.314, "b": 15, "c": 10.732}, "sites": [["Sr", "4c", 0, 0.0653, 0.25], ["Sr", "8f", 0, 0.3538, 0.0618], ["Al", "4c", 0, 0.7373, 0.25]]}}, "notes_on_the_results": {"notes": ["A rougher run with slight opposed spins ended close enough in energy to parallel spins that those may not be the lowest, so the kind of order isn't decided.", "DFT often gives a metal weak moments that the real one lacks, so this one's may not be real."]}, "run_times": {"relaxation_and_ground_state": ["The learned potential PET-MAD, first guess at the structure, which DFT may not use (8 atoms): 14 s on 4 vCPUs (Intel Xeon).", "r²SCAN single point, 5 runs (8 atoms): from 12 s (96 k-points, light settings) to 2.1 min (96 k-points, spin-polarised, light settings) on 4 vCPUs, summing to 3.9 min.", "r²SCAN single point, 3 runs (16 atoms, 48 k-points, spin-polarised, light settings): 14 to 44 s each on 16 vCPUs, summing to 73 s.", "r²SCAN relaxation, 4 runs (8 atoms): from 8 s (120 k-points, 6 steps) to 50 s (120 k-points, spin-polarised, 9 steps) on 16 vCPUs (AMD EPYC), summing to 1.9 min.", "r²SCAN single point with band energies (8 atoms, 288 k-points, bands at 140 k-points, spin-polarised): 26 s on 16 vCPUs (AMD EPYC).", "Together these used 74 vCPU-minutes."]}}